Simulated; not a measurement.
{"material": "amorphous Hf₀.₇La₀.₃O₁.₅₉N₀.₁₈ on GaN", "family": "amorphous insulators on GaN and silicon carbide", "design": {"channel": "GaN", "host": "Hf", "guest": "La", "share": 0.3, "nitrogen": 0.1}, "what": "one cell of amorphous Hf₀.₇La₀.₃O₁.₅₉N₀.₁₈", "formula": "Hf24La10N6O54", "method": "Quenched from the melt with the learned potential PET-MAD, which also gave the vibrations, and relaxed with its cell in r²SCAN (our DFT code). The gap with vibrations is from one snapshot, so its difference from the gap at rest is noisy. A gap is at Γ. It passes over one filled level for every 20 anions, and up to as many empty ones that are spread over fewer than ten atoms. The optical permittivity is from r²SCAN in VASP.", "check_against_measurements": {"summary": "Barriers for holes were compared with 18 photoemission values from three groups, mostly of simple oxides on GaN. A change of insulator within one group's values was 0.63 eV off, against 1.03 eV for predicting no change, but among the metal oxides alone it was hardly better than predicting no change. Barriers for electrons failed the same check (1.6 eV off, no better than no change), and oxynitrides, the interface's own dipole and the other properties are unchecked.", "properties": {"barrier for holes": {"bar": "missed, with an error in a change of 0.63 eV, where 0.5 was allowed and predicting no change gives 1.03", "least_change_taken_as_resolved": "0.65 eV"}}, "failed": {"barrier for electrons": "an error in a change of 1.63 eV, against a bar of 0.50 and 1.60 for predicting no change"}}, "known_limit": "Against 12 measured cases on GaN and SiC, ten of this method's conduction edges were within about 0.8 eV, as often high as low. MgO's was about 3 eV too low, and that of an oxide of Al and Ti 1.5 eV too high. So a change in the barrier for electrons between insulators was no better than predicting none.", "caveats": ["By our own rule, a cell is partly crystallised if its cations' strongest Bragg peak is over half a perfect crystal's. Glassy ones have 0.15 to 0.4 of it, and some lie between.", "The hybrid's gaps of these glasses can miss those of real films by about 2 eV either way. Silica's is 9.9 eV against a measured 8.9 (Afanas'ev and Stesmans, 2000), and MgO's barriers on GaN are 2.3 eV for holes and 0.1 for electrons, against a measured 1.2 and 2.8 (Supardan and colleagues, 2019)."], "quench_ps": 13.8, "partly_crystallised": false, "density_g_cm3": 8.276, "optical_permittivity_zz": 4.534, "gap_ev": {"r2scan": 3.986, "hse06": 4.861, "dielectric_dependent_pbe0": 5.359, "dielectric_dependent_pbe0_with_vibrations": 5.18}, "cations": {"Hf": {"anions_around": 5.792, "median_bond_angstrom": 2.09}, "La": {"anions_around": 7.2, "median_bond_angstrom": 2.508}}, "largest_force_left_ev_angstrom": 0.057, "structure_from_learned_potential": {"lattice_angstrom": [[10.98, 0.0, 0.0], [0.0, 10.98, 0.0], [0.0, 0.0, 10.98]], "sites_fractional": [["O", 0.6789, 0.8315, 0.7562], ["O", 0.1972, 0.954, 0.9298], ["O", 0.3394, 0.5127, 0.6751], ["Hf", 0.2127, 0.2813, 0.7972], ["O", 0.6916, 0.106, 0.0123], ["Hf", 0.7865, 0.9604, 0.3805], ["Hf", 0.809, 0.7148, 0.8562], ["Hf", 0.8488, 0.4536, 0.302], ["O", 0.4744, 0.7413, 0.1701], ["O", 0.6998, 0.7738, 0.0054], ["O", 0.8745, 0.2939, 0.9877], ["N", 0.7989, 0.5341, 0.8781], ["La", 0.9592, 0.3357, 0.5814], ["Hf", 0.3644, 0.1038, 0.3087], ["Hf", 0.5472, 0.6644, 0.0218], ["O", 0.6396, 0.5462, 0.1258], ["O", 0.3908, 0.2142, 0.8263], ["O", 0.3034, 0.0139, 0.6777], ["N", 0.0706, 0.1643, 0.7134], ["Hf", 0.9396, 0.1697, 0.8492], ["Hf", 0.2855, 0.8034, 0.1421], ["O", 0.9123, 0.7443, 0.7024], ["O", 0.7837, 0.3726, 0.4545], ["O", 0.1756, 0.6452, 0.8211], ["O", 0.4976, 0.192, 0.2143], ["O", 0.713, 0.6039, 0.6177], ["O", 0.1928, 0.439, 0.1967], ["La", 0.8783, 0.7512, 0.1655], ["O", 0.7826, 0.6114, 0.3628], ["O", 0.2518, 0.7548, 0.3259], ["Hf", 0.1137, 0.0803, 0.077], ["O", 0.9415, 0.0534, 0.004], ["O", 0.1045, 0.4181, 0.7301], ["O", 0.7703, 0.8486, 0.528], ["O", 0.0197, 0.4344, 0.3484], ["Hf", 0.3635, 0.4017, 0.5002], ["La", 0.0576, 0.529, 0.9748], ["O", 0.416, 0.5376, 0.0225], ["O", 0.6153, 0.342, 0.9252], ["O", 0.5164, 0.3192, 0.5801], ["O", 0.5073, 0.7226, 0.509], ["La", 0.383, 0.366, 0.137], ["La", 0.6293, 0.2391, 0.3867], ["N", 0.0063, 0.1807, 0.1995], ["O", 0.7578, 0.3282, 0.1995], ["La", 0.0625, 0.873, 0.7557], ["Hf", 0.8666, 0.6806, 0.5269], ["La", 0.3501, 0.8563, 0.5185], ["O", 0.4158, 0.8038, 0.7233], ["O", 0.1131, 0.2129, 0.9386], ["La", 0.6758, 0.4135, 0.7228], ["Hf", 0.1254, 0.2859, 0.2872], ["Hf", 0.4453, 0.1504, 0.6325], ["O", 0.8309, 0.2747, 0.7406], ["Hf", 0.3562, 0.9233, 0.8522], ["O", 0.7624, 0.0902, 0.511], ["Hf", 0.1548, 0.103, 0.5639], ["Hf", 0.5707, 0.7129, 0.6785], ["O", 0.3828, 0.9545, 0.2029], ["O", 0.1777, 0.7579, 0.6032], ["Hf", 0.0889, 0.8803, 0.3652], ["O", 0.2466, 0.1835, 0.1666], ["Hf", 0.5614, 0.1628, 0.8965], ["Hf", 0.1576, 0.5807, 0.6375], ["O", 0.4722, 0.009, 0.9547], ["Hf", 0.3417, 0.5741, 0.8555], ["Hf", 0.7518, 0.4308, 0.0221], ["Hf", 0.7389, 0.9899, 0.6655], ["N", 0.473, 0.0763, 0.4634], ["N", 0.6008, 0.1004, 0.7302], ["O", 0.2269, 0.527, 0.4641], ["O", 0.8788, 0.0079, 0.7715], ["Hf", 0.8399, 0.1665, 0.1239], ["O", 0.3024, 0.2799, 0.3702], ["O", 0.5351, 0.6061, 0.8257], ["La", 0.5868, 0.9629, 0.1351], ["O", 0.9848, 0.552, 0.5742], ["N", 0.0053, 0.7096, 0.3696], ["O", 0.0444, 0.9534, 0.5358], ["O", 0.4761, 0.4505, 0.3634], ["Hf", 0.141, 0.5949, 0.307], ["O", 0.1538, 0.6663, 0.1287], ["O", 0.2824, 0.2556, 0.6092], ["O", 0.23, 0.0076, 0.406], ["O", 0.7292, 0.0859, 0.2577], ["O", 0.1419, 0.9199, 0.1776], ["O", 0.0733, 0.2162, 0.4518], ["O", 0.9345, 0.9361, 0.2876], ["La", 0.574, 0.6394, 0.3323], ["O", 0.9545, 0.7399, 0.9564], ["O", 0.8976, 0.5294, 0.1313], ["O", 0.7005, 0.8374, 0.2743], ["O", 0.2531, 0.4243, 0.9168], ["O", 0.3686, 0.765, 0.9606]]}, "structure_after_r2scan": {"lattice_angstrom": [[11.293, -0.08, 0.201], [-0.08, 10.902, -0.137], [0.201, -0.137, 10.795]], "sites_fractional": [["O", 0.6751, 0.838, 0.756], ["O", 0.1933, 0.9599, 0.9255], ["O", 0.3341, 0.5198, 0.6721], ["Hf", 0.2146, 0.2869, 0.804], ["O", 0.6926, 0.1038, 0.0052], ["Hf", 0.7869, 0.959, 0.3772], ["Hf", 0.8032, 0.7194, 0.8573], ["Hf", 0.8539, 0.4448, 0.3031], ["O", 0.4777, 0.7332, 0.1679], ["O", 0.6894, 0.775, 0.0033], ["O", 0.8767, 0.2951, 0.9867], ["N", 0.7864, 0.5383, 0.8782], ["La", 0.9637, 0.3361, 0.5809], ["Hf", 0.3662, 0.1021, 0.3058], ["Hf", 0.5505, 0.6488, 0.0188], ["O", 0.6304, 0.5334, 0.1251], ["O", 0.3893, 0.2177, 0.8351], ["O", 0.3054, 0.0149, 0.6791], ["N", 0.0744, 0.1696, 0.7157], ["Hf", 0.9401, 0.171, 0.8462], ["Hf", 0.2852, 0.7999, 0.1456], ["O", 0.907, 0.7496, 0.7016], ["O", 0.7859, 0.3695, 0.4611], ["O", 0.1715, 0.6549, 0.82], ["O", 0.4992, 0.1894, 0.2104], ["O", 0.7094, 0.6054, 0.6153], ["O", 0.2072, 0.4377, 0.2066], ["La", 0.8921, 0.7455, 0.1707], ["O", 0.7882, 0.6053, 0.3603], ["O", 0.2496, 0.7494, 0.3286], ["Hf", 0.1112, 0.0794, 0.0752], ["O", 0.9437, 0.0505, 0.0017], ["O", 0.1002, 0.4218, 0.7348], ["O", 0.7783, 0.85, 0.5273], ["O", 0.0203, 0.4325, 0.3467], ["Hf", 0.3627, 0.4036, 0.5018], ["La", 0.0522, 0.5288, 0.9613], ["O", 0.4109, 0.5352, 0.0175], ["O", 0.6175, 0.3408, 0.9267], ["O", 0.5141, 0.324, 0.5794], ["O", 0.517, 0.736, 0.5051], ["La", 0.3943, 0.372, 0.1503], ["La", 0.6302, 0.2356, 0.3858], ["N", 0.0028, 0.1885, 0.1987], ["O", 0.7557, 0.3248, 0.2019], ["La", 0.059, 0.8742, 0.7596], ["Hf", 0.8689, 0.6801, 0.5265], ["La", 0.3515, 0.8545, 0.5163], ["O", 0.4128, 0.7996, 0.7242], ["O", 0.1142, 0.2167, 0.944], ["La", 0.6763, 0.4102, 0.7167], ["Hf", 0.1299, 0.2846, 0.287], ["Hf", 0.4455, 0.154, 0.6358], ["O", 0.8349, 0.2733, 0.7393], ["Hf", 0.3522, 0.9254, 0.8526], ["O", 0.7555, 0.0917, 0.5085], ["Hf", 0.1632, 0.1054, 0.5662], ["Hf", 0.5717, 0.717, 0.6766], ["O", 0.3864, 0.947, 0.2022], ["O", 0.1745, 0.7602, 0.598], ["Hf", 0.0896, 0.8808, 0.3724], ["O", 0.2441, 0.175, 0.1686], ["Hf", 0.5587, 0.1619, 0.902], ["Hf", 0.1548, 0.582, 0.6374], ["O", 0.4693, 0.0059, 0.9553], ["Hf", 0.3371, 0.5882, 0.8553], ["Hf", 0.7517, 0.4268, 0.0215], ["Hf", 0.7386, 0.9954, 0.6674], ["N", 0.4692, 0.0776, 0.4618], ["N", 0.5974, 0.1063, 0.7285], ["O", 0.2237, 0.5199, 0.4647], ["O", 0.8765, 0.0116, 0.7677], ["Hf", 0.8419, 0.164, 0.1217], ["O", 0.3056, 0.2786, 0.3704], ["O", 0.529, 0.6057, 0.8198], ["La", 0.5912, 0.9517, 0.1279], ["O", 0.9845, 0.5548, 0.579], ["N", 0.0048, 0.7093, 0.3703], ["O", 0.0486, 0.9583, 0.5433], ["O", 0.4752, 0.4535, 0.3611], ["Hf", 0.1412, 0.5919, 0.3078], ["O", 0.1468, 0.6602, 0.1289], ["O", 0.2866, 0.2575, 0.6151], ["O", 0.2343, 0.0033, 0.4069], ["O", 0.7306, 0.0797, 0.2524], ["O", 0.1453, 0.9171, 0.1787], ["O", 0.0847, 0.2158, 0.4541], ["O", 0.9402, 0.9373, 0.2962], ["La", 0.5859, 0.6399, 0.33], ["O", 0.9467, 0.7415, 0.9536], ["O", 0.8929, 0.525, 0.1291], ["O", 0.7079, 0.8311, 0.27], ["O", 0.2428, 0.4386, 0.9139], ["O", 0.3558, 0.7657, 0.9616]]}, "run_times": ["r²SCAN and HSE06 on the channel's crystal in our DFT code (4 atoms): 11 s on 16 vCPUs (Intel Xeon).", "melt, quench and vibrations of the glass with PET-MAD, 6 runs (94 atoms): 1,290 to 2,328 s each on 4 vCPUs (AMD EPYC, Intel Xeon).", "r²SCAN relaxation of the glass in our DFT code, 6 runs (94 atoms): 141 to 1,200 s each on 16 vCPUs (AMD EPYC, Intel Xeon).", "levels of the glass in our DFT code, once with HSE06 and twice with dielectric-dependent PBE0, 6 runs (94 atoms): 397 to 1,052 s each on 16 vCPUs (AMD EPYC, Intel Xeon).", "melt and quench of the insulator on the channel with PET-MAD, 10 runs (279 atoms): 992 to 2,519 s each on 16 vCPUs (AMD EPYC, Intel Xeon).", "r²SCAN relaxation of the stack in our DFT code, 10 runs (369 atoms): 475 to 1,015 s each on 16 vCPUs (AMD EPYC, Intel Xeon)."]}